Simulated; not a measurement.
{"formula": "K3NbBr2Cl6", "space_group": "C2/m", "property": "orbital make-up of the electronic states", "method": {"name": "r²SCAN+rVV10, with Löwdin's projections of the states", "program": "our DFT code", "known_error": "In our tests on 61 crystals, our DFT code and VASP agreed within 0.05 eV on a centre and 1 point on a share nine times in ten, but another choice of orbitals often changes a share by 10 to 60% of itself, and typically moves a centre by 0.1 eV, or by 0.3 for an early metal's d and 0.7 for a metal's p."}, "notes": ["Our DFT code projects the states on free atoms' orbitals, made orthogonal by Löwdin's method, and our own script averages over energy, so counts and shares are approximate.", "A shell's centre is the mean energy of the middle 80% of its filled states, over all its element's atoms, and its marks are the means around their 10% and 90% points. Its count includes its share of the bonds, so a formally empty shell has one too.", "Energies are from the valence-band top, and states are counted down to −17 eV. A shell may have gaps between its marks, so its centre is a mean and needn't be a level. Weight in a distant band can pull a mark far out, and the centre too.", "The shares of the highest filled and the lowest empty state are means over any states that are degenerate with them. Those within 0.3 eV can differ, since a flatter band nearby can outweigh that state.", "The rest of the states lies in shells that aren't named, such as most elements' outer s, or in no orbital, as between the atoms. Most metals' empty p shells aren't projected on, so their neighbours' counts and shares take in part of that weight.", "These states are calculated without spin–orbit coupling, which would split Br 4p.", "The remaining notes are on the crystal's structure and ground state.", "The gap of a halide in r²SCAN+rVV10 is typically 25 to 35% too narrow, by our tests."], "values": {"filled_shells": {"K 3p": {"electrons_per_atom": 6.0, "centre_eV": -12.17, "lower_mark_eV": -12.4, "upper_mark_eV": -11.9}, "Nb 4d": {"electrons_per_atom": 3.4, "centre_eV": null, "lower_mark_eV": null, "upper_mark_eV": -3.4}, "Br 4p": {"electrons_per_atom": 5.8, "centre_eV": -0.3, "lower_mark_eV": -0.5, "upper_mark_eV": -0.1}, "Cl 3p": {"electrons_per_atom": 5.4, "centre_eV": -2.87, "lower_mark_eV": -4.5, "upper_mark_eV": -1.6}}, "shares_within_0.3_eV_of_the_valence_band_top_percent": {"Br 4p": 96, "Cl 3p": 2, "the rest": 2}, "shares_within_0.3_eV_of_the_conduction_band_bottom_percent": {"Nb 4d": 67, "Cl 3p": 28, "the rest": 5}, "shares_of_the_highest_filled_state_percent": {"Br 4p": 98, "Cl 3p": 1, "the rest": 1}, "shares_of_the_lowest_empty_state_percent": {"Nb 4d": 70, "Cl 3p": 25, "the rest": 6}}, "structure": {"cell": {"a": 15.917, "b": 8.613, "c": 5.535, "beta": 90.62}, "sites": [["K", "2a", 0, 0, 0], ["K", "4f", 0.25, 0.25, 0.5], ["Nb", "2d", 0, 0.5, 0.5], ["Br", "4i", 0.1933, 0, 0.1056], ["Cl", "4i", 0.3813, 0, 0.7495], ["Cl", "8j", 0.0649, 0.3045, 0.7388]], "relaxed_in": "r²SCAN+rVV10", "starting_structure": "a calculated one from the Alexandria database"}, "ground_state": {"method": "r²SCAN+rVV10", "program": "our DFT code", "energy_above_hull_meV_per_atom": 72, "magnetic_order": "none"}, "notes_on_the_results": {"notes": ["Part of Nb 4d lies far down, among the s bands, which pull its lower mark down to −12.3 eV, and can pull its centre too, which comes out at −4.81 eV, so neither is given as a value.", "The highest energy at which K 3p holds most of the states is −11.68 eV, and the next band begins 6.90 eV above that."]}, "run_times": {"this_property": ["Our DFT code, r²SCAN+rVV10 single point with density of states (12 atoms, 80 k-points, 640-point k-mesh for the density of states): 45 s on 16 vCPUs (Intel Xeon)."]}}